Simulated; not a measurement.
{"formula": "PbCl2", "space_group": "Pnma", "property": "a structure, formation energy and energy above competing phases from up to four learned potentials", "method": {"name": "a look by learned potentials, starting from the crystal as relaxed in r²SCAN+rVV10", "program": "UPET 0.3.1; MACE 0.3.16; ASE 3.30", "run_in": "the learned potential PET-MAD", "as_run": ["Learned potentials relaxed the crystal again, with its symmetry kept, so the structure and all values here come from their relaxations and not from DFT's. They give no moments and no gap. This is PET-MAD's structure."], "in_general": "Up to four learned potentials, and not DFT, relax the crystal, its elements and its likeliest competing phases: PET-MAD 1.6 and PET-OMATPES, which learned r²SCAN, and PET-OMat and MACE-MPA-0, which learned PBE. The first that suits it gives the values. None has dispersion or tells magnetic orders apart. For nine in ten dense, nonmagnetic crystals, volume was within 1% of r²SCAN's, and energy above competing phases within 25 meV per atom. ASE relaxes each structure, and our own scripts compare their energies. A gas is taken as a solid, with a fixed correction to r²SCAN's gas in the potentials that learned that functional."}, "notes": ["potential | learned from | space group | volume (Å³ per atom) | formation energy (eV per atom) | height above the lowest mixture (meV per atom) | height above the formula's lowest other listed structure (meV per atom)", "Fixed settings of the potentials' relaxations of a crystal and its competing phases, unless a run says otherwise: BFGS moves the atoms and the cell together, in steps of up to 0.15 Å, until the forces are under 0.003 eV/Å or ten energies in a row lie within 0.04 meV per atom. It stops after 300 steps, or fewer in a cell of over 20 atoms, and has then settled only if its energy moved by under 2 meV per atom in the last fifth of those steps."], "structure": {"cell": {"a": 7.565, "b": 4.52, "c": 9.05}, "sites": [["Pb", "4c", 0.2382, 0.25, 0.0966], ["Cl", "4c", 0.0208, 0.25, 0.8382], ["Cl", "4c", 0.1422, 0.25, 0.4247]], "relaxed_in": "r²SCAN+rVV10", "starting_structure": "a measured one from the Crystallography Open Database"}, "values": {"volume_in_a_learned_potential_at_its_own_relaxed_structure_in_Å³_per_atom": 26.85, "formation_energy_in_a_learned_potential_at_its_own_relaxed_structures_in_eV_per_atom": -1.408, "energy_above_competing_phases_in_a_learned_potential_at_its_own_relaxed_structures_in_meV_per_atom": -729}, "notes_on_the_results": {"notes": ["Learned potentials relaxed the crystal again, with its symmetry kept, so the structure and all values here come from their relaxations and not from DFT's. They give no moments and no gap. This is PET-MAD's structure.", "Relaxed PbCl₂: space group Pnma, 12 atoms in the primitive cell, 26.85 Å³ per atom, 5.73 g/cm³", "{\"group\": \"Pnma\", \"cell\": {\"a\": 7.705, \"b\": 4.541, \"c\": 9.21}, \"sites\": [[\"Pb\", \"4c\", 0.2367, 0.25, 0.0885], [\"Cl\", \"4c\", 0.0161, 0.25, 0.8429], [\"Cl\", \"4c\", 0.1417, 0.25, 0.4208]]}", "Neighbours: Pb has 7 Cl at 2.83 to 3.15 Å. Cl1 has 3 Pb (1 at 2.83 and 2 at 3.06 Å). Cl2 has 4 Pb (2 at 2.90, 1 at 3.12 and 1 at 3.15 Å).", "PET-MAD | r²SCAN | Pnma | 26.85 | −1.408 | −729 | −13", "PET-OMATPES | r²SCAN | Pnma | 26.71 | −1.383 | −735 | −13", "PET-OMat | PBE | Pnma | 28.21 | −1.152 | −637 | −9", "MACE-MPA-0 | PBE | Pnma | 27.93 | −1.151 | −632 | −9", "Each potential's energies are on its own scale. It relaxed the elements too, and the listed phases that were likeliest to compete: 2 compounds of other formulas and one other structure of this formula. In PET-MAD the energy above these competing phases is −729 meV per atom, which is the height above the mixture.", "In PET-MAD and PET-OMat, the lowest mixture is 83% PbCl₄ (from the Materials Project, space group C2/c) and 17% elemental Pb (space group Fm-3m), by atoms. In PET-OMATPES and MACE-MPA-0, it is 83% PbCl₄ (structure by analogy, space group P2_1/c) and 17% elemental Pb (space group Fm-3m), by atoms. In each potential, the formula's lowest other listed structure is PbCl₂ (from the Materials Project, space group Pnma).", "Relaxing the crystal took 21 steps in PET-MAD, 9 steps in PET-OMATPES (from PET-MAD's result), 26 steps in PET-OMat and 23 steps in MACE-MPA-0."]}, "run_times": {"this_calculation": ["The learned potentials MACE-MPA-0, PET-MAD, PET-OMat and PET-OMATPES, relaxation in each, 8 runs: from 21 s (12 atoms) to 53 s (20 atoms) on 4 vCPUs (AMD EPYC), summing to 4.5 min."]}}